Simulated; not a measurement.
{"formula": "LiPdAu2O4", "space_group": "C2/m", "property": "electric field gradients and quadrupole couplings", "method": {"name": "r²SCAN", "program": "dft", "known_error": "These runs use's own PAW data, which differ from the ground state's."}, "notes": ["The gradients are for atoms at rest. Vzz is the tensor's principal value of largest size. A coupling is the size of eQVzz/h, for the isotope's tabulated quadrupole moment Q (Stone, IAEA, INDC(NDS)-0833, 2021). A site's number counts its element's sites in the structure's order.", "Spin–orbit coupling is left out, which can move the gradients at and beside Au. In our tests it moved some heavy elements' by next to nothing, and Bi's in Bi₂Se₃ by over half."], "caution": "Some of these results are doubtful; see the notes after them.", "values": {"sites": {"Li": {"Vzz_1e21_V_per_m2": 0.06, "asymmetry": 0.03, "isotope": "7Li", "quadrupole_coupling_size_MHz": 0.055, "highest_NQR_line_MHz": 0.028}, "Pd": {"Vzz_1e21_V_per_m2": null}, "Au": {"Vzz_1e21_V_per_m2": -25.3, "asymmetry": 0.2, "Vzz_axis": "towards a neighbouring O", "isotope": "197Au", "quadrupole_coupling_size_MHz": 335, "highest_NQR_line_MHz": 169}, "O1": {"Vzz_1e21_V_per_m2": -12.1, "asymmetry": 0.18, "isotope": "17O", "quadrupole_coupling_size_MHz": 7.52, "highest_NQR_line_MHz": 2.24}, "O2": {"Vzz_1e21_V_per_m2": -15.0, "asymmetry": 0.69, "isotope": "17O", "quadrupole_coupling_size_MHz": 9.27, "highest_NQR_line_MHz": 2.58}}}, "structure": {"cell": {"a": 12.186, "b": 3.048, "c": 5.128, "beta": 97.7}, "sites": [["Li", "2a", 0, 0, 0], ["Pd", "2d", 0, 0.5, 0.5], ["Au", "4i", 0.2513, 0, 0.7367], ["O", "4i", 0.0843, 0, 0.6896], ["O", "4i", 0.4134, 0, 0.8046]], "relaxed_in": "r²SCAN", "starting_structure": "a calculated one, made by putting other elements into a structure from the Materials Project or the Crystallography Open Database and relaxing it with the learned potential PET-OMat"}, "ground_state": {"method": "r²SCAN", "program": "dft", "energy_above_hull_meV_per_atom": 25, "magnetic_order": "none"}, "notes_on_the_results": {"notes": ["In 10²¹ V/m², Vzz comes out as −9.25 (asymmetry 0.58) at Pd. That isn't given as a value, since it's what is left of large parts that cancel, on which our codes have disagreed.", "By Löwdin's projections in the DFT code, Au's d orbitals hold 9.35 electrons, and dxy + dx²−y² − (dxz + dyz)/2 − dz² is +0.50, with z along the axis of Vzz. These counts move charge from anions to cations, so they compare only between sites with like neighbours, and to about 0.03 electron. A positive imbalance makes Vzz more positive, but uneven p orbitals, which aren't counted, often outweigh it.", "The gradient at Au is less sure than the known error says. Those of linear gold(I) were 11 to 38% too small, and those of square-planar gold(III) up to 1.9 mm/s off, most of all where the measured one is near zero.", "At Li, O1 and O2, a coarser mesh of k-points may change the gradient by up to a quarter, or by 0.04 × 10²¹ V/m² where it is small."]}, "run_times": {"this_property": ["r²SCAN single point with electric field gradients (8 atoms, 4,680 k-points): 81 s on 16 vCPUs (Intel Xeon).", "r²SCAN single point with electric field gradients on a coarser k-mesh as a check (8 atoms, 2,352 k-points): 1.7 min on 4 vCPUs (Intel Xeon).", "r²SCAN single point (8 atoms, 1,024 k-points): 16 s on 16 vCPUs (Intel Xeon).", "Together these used 33 vCPU-minutes."]}}